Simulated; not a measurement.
{"formula": "Ru3Sn7", "space_group": "Im-3m", "property": "relaxed structure and ground state", "method": {"name": "optB88-vdW", "program": "VASP 6.6.1", "in_general": "The crystal is relaxed with density functional theory in VASP, a plane-wave PAW code, using optB88-vdW, a nonlocal van der Waals functional, with spin. DFT starts from a learned potential's guess (PET-MAD or PET-OMat) where that lies near the starting structure, and from the starting structure too where the guess goes far. A few collinear magnetic orders are tried wherever a moment survives, and the relaxation keeps the starting symmetry unless such an order lowers it. All this is at 0 K, for perfectly ordered crystals, without zero-point energy, spin–orbit coupling or a Hubbard U. VASP gives the energies, forces and stresses, and our own optimiser moves the atoms and the cell, with the stress corrected for the finite cutoff."}, "structure": {"cell": {"a": 9.48}, "sites": [["Ru", "12e", 0.3448, 0, 0], ["Sn", "12d", 0.25, 0, 0.5], ["Sn", "16f", 0.1607, 0.1607, 0.1607]], "relaxed_in": "optB88-vdW", "starting_structure": "a measured one from the Crystallography Open Database", "before_relaxation": {"space_group": "Im-3m", "cell": {"a": 9.353}, "sites": [["Ru", "12e", 0.3451, 0, 0], ["Sn", "12d", 0.25, 0, 0.5], ["Sn", "16f", 0.1611, 0.1611, 0.1611]]}}, "values": {"volume_Å3_per_atom": 21.3, "density_g_per_cm3": 8.84, "formation_energy_eV_per_atom": -0.158, "band_gap_eV": 0.0, "magnetic_order": "none"}, "measured": ["Measured at an unlisted temperature: a = 9.353 Å (Eriksson and Lanner, Acta Crystallographica E, 2001; COD 2200583). The relaxed volume is 4.1% larger. In the measured cell, the relaxed fractional coordinates put every atom within 0.01 Å of its measured place."], "notes_on_the_results": {"notes": ["Relaxed Ru₃Sn₇: space group Im-3m, 20 atoms in the primitive cell, 21.30 Å³ per atom, 8.84 g/cm³", "Neighbours: Ru has 8 Sn (4 at 2.77 and 4 at 2.79 Å) and 1 Ru at 2.94 Å. Sn1 has 4 Ru at 2.79 Å and 4 Sn at 3.35 Å. Sn2 has 3 Ru at 2.77 Å and 4 Sn (1 at 2.93 and 3 at 3.05 Å).", "Formation energy: −0.158 eV per atom, from hcp Ru (space group P6_3/mmc) and grey Sn (space group Fd-3m).", "Magnetism: no moments. No lower state came from starting with parallel spins.", "Band gap (optB88-vdW): none, so it is a metal. The density of states at the Fermi level, averaged over about 0.1 eV, is 0.41 per eV per atom."]}, "run_times": {"this_calculation": ["VASP, optB88-vdW single point, 5 runs (20 atoms): from 80 s (4×4×4 k-mesh, light settings) to 3.0 min (4×4×4 k-mesh, spin-polarised, light settings) on 32 vCPUs, summing to 12 min.", "The learned potential PET-OMat, finite-difference Hessian to precondition DFT's relaxation (20 atoms): 7 s on 4 vCPUs (Intel Xeon).", "VASP, optB88-vdW relaxation (20 atoms, 3×3×3 k-mesh, 3 steps): 2.9 min on 32 vCPUs (AMD EPYC).", "VASP, optB88-vdW single point with band energies (20 atoms, 5×5×5 k-mesh, bands at 32 k-points): 7.5 min on 32 vCPUs (AMD EPYC).", "Together these used 12 vCPU-hours."]}}